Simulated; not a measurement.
{"formula": "Sr2Au3SnGe4", "space_group": "P-4m2", "property": "Mössbauer parameters", "of": {"nucleus": "197Au"}, "method": {"name": "r²SCAN", "program": "dft", "known_error": "Those of linear gold(I) were 11 to 38% too small, and those of square-planar gold(III) up to 1.9 mm/s off, most of all where the measured one is near zero."}, "notes": ["Spin–orbit coupling is left out, which can move the gradients at and beside Au and Sn. In our tests it moved some heavy elements' by next to nothing, and Bi's in Bi₂Se₃ by over half.", "The line was fitted to shifts from −1.47 to +2.45 mm/s, so one outside that range may be further off."], "values": {"sites": {"Au1": {"isomer_shift_mm_per_s": null, "quadrupole_splitting_mm_per_s": -1.21, "Vzz_1e21_V_per_m2": -11.4, "asymmetry": 0, "Vzz_axis": "along c"}, "Au2": {"isomer_shift_mm_per_s": null, "quadrupole_splitting_mm_per_s": -0.55, "Vzz_1e21_V_per_m2": -5.16, "asymmetry": 0.21, "Vzz_axis": "along c (towards a neighbouring Ge)"}}}, "structure": {"cell": {"a": 4.552, "c": 10.855}, "sites": [["Sr", "2g", 0, 0.5, 0.2622], ["Au", "1a", 0, 0, 0], ["Au", "2g", 0, 0.5, 0.6238], ["Sn", "1b", 0.5, 0.5, 0], ["Ge", "1c", 0.5, 0.5, 0.5], ["Ge", "1d", 0, 0, 0.5], ["Ge", "2g", 0, 0.5, 0.8564]], "relaxed_in": "r²SCAN", "starting_structure": "a calculated one from the Alexandria database"}, "ground_state": {"method": "r²SCAN", "program": "dft", "energy_above_hull_meV_per_atom": 60, "magnetic_order": "none"}, "notes_on_the_results": {"notes": ["The parameters are for atoms at rest. Velocities are for the γ ray of 77.3 keV. The splitting has the sign of eQVzz, for the ground level's tabulated quadrupole moment Q of +547 mb (Stone, IAEA, INDC(NDS)-0833, 2021). A site's number counts its element's sites in the structure's order.", "At Au1 the isomer shift comes out as +2.45 mm/s.", "At Au2 the isomer shift comes out as +3.42 mm/s.", "By Löwdin's projections in the DFT code, Au1's d orbitals hold 9.64 electrons, and dxy + dx²−y² − (dxz + dyz)/2 − dz² is 0.00, with z along the axis of Vzz; Au2's d orbitals hold 9.53 electrons, and dxy + dx²−y² − (dxz + dyz)/2 − dz² is 0.00, with z along the axis of Vzz. These counts move charge from anions to cations, so they compare only between sites with like neighbours, and to about 0.03 electron. A positive imbalance makes Vzz more positive, but uneven p orbitals, which aren't counted, often outweigh it.", "The isomer shift is against a source in Pt, from the density at the nucleus by a straight line that is fitted to the measured shifts of 12 sites. It misses those by nearly a fifth of their range, so the shift isn't given as a value."]}, "run_times": {"this_property": ["r²SCAN single point with electric field gradients (10 atoms, 1,690 k-points): 3.8 min on 4 vCPUs (Intel Xeon).", "r²SCAN single point with electric field gradients on a coarser k-mesh as a check (10 atoms, 784 k-points): 88 s on 4 vCPUs (Intel Xeon).", "r²SCAN single point (10 atoms, 384 k-points): 45 s on 4 vCPUs (AMD EPYC).", "Together these used 24 vCPU-minutes."]}}